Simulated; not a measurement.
{"material": "AlAs₀.₄₃₇₅P₀.₅₆₂₅/Ge on Ge(110)", "family": "junctions between semiconductors of different families", "design": {"substrate": "Ge", "face": "110", "first": "AlAs0.4375P0.5625", "second": "Ge"}, "junction": "AlAs₀.₄₃₇₅P₀.₅₆₂₅/Ge on Ge(110)", "substrate": "Ge", "face": "110", "method": "VASP. Each layer is strained to the substrate's lattice and relaxed in r²SCAN+rVV10. Its band edges are HSE06's, plus the shift that spin–orbit coupling gives the valence edge in r²SCAN. A superlattice of the two, relaxed in r²SCAN, lines them up. An alloy's conduction edge is the centre of its lowest unfolded valley. Its valence edge comes from the centre of its cell's three top levels, split again by the standard three-band formula, with its parents' calculated splitting under this strain and the cell's own strength of spin–orbit coupling.", "check_against_measurements": {"summary": "Against 14 measured junctions between families, the barrier for holes missed by 0.38 eV on average and by up to 0.75. Ten have germanium or its tin alloy as one side, six of them from one laboratory, and all ten steps came out too large in size. Only two join a III–V to a II–VI, and both came out about 0.2 eV too small. The other two, with silicon and copper chloride, came out 0.6 eV too small, and silicon-rich layers were left out of these rules after that was seen. Ten were measured on (001), where the offset depends on the interface's make-up, and all were calculated on (110). Barriers for electrons missed by 0.34 on average, their changes were no better than predicting none, and the gaps weren't scored.", "properties": {"barrier for holes": {"bar": "missed, with values 0.38 eV off on average against a bar of 0.34, though its error in a change is 0.17 where predicting no change has 0.49", "least_change_taken_as_resolved": "0.65 eV"}}, "failed": {"barrier for electrons": "an error in a change of 0.34 eV, against a bar of 0.17 and 0.33 for predicting no change"}}, "limits": "The atoms are at rest and the interfaces abrupt. Each layer is taken as coherent and uniform, whether or not it could be grown so. This method's gaps are mostly too small, by up to about 0.3 eV in cubic III–V compounds, 0.5 in cubic II–VI ones and 0.9 in ZnO, so it can close a narrow gap that is really open. Real interfaces between families mix and dope each other, which is left out. Against the centre of the top levels in cells of 256 atoms, in r²SCAN without spin–orbit coupling, an alloy's valence edge was mostly within 0.04 eV, but up to 0.12 too low in alloys of very unlike anions, whose highest, partly localised level lay up to 0.18 above it. The small cell also mixes the valleys, so the conduction edge can lie 0.3 eV above the cell's lowest level, and is then uncertain by about 0.1.", "definition": "A barrier is the step in energy that a carrier meets in passing from the first layer into the second, as the mean of the superlattice's two interfaces. For electrons it is the second layer's conduction edge less the first's, and for holes the first layer's valence edge less the second's.", "barriers_eV": {"HSE06": {"electrons": 0.159, "holes": -1.362}, "HSE06 with spin–orbit coupling": {"electrons": 0.159, "holes": -1.433}}, "alignment_as_calculated": "of type II, with electrons in the first layer and holes in the second, whose edges lie 0.56 eV apart (within the method's error of touching), though its smaller barrier is near enough to zero for the method's error to change the type", "first_layer": {"material": "AlAs0.4375P0.5625", "cell": "one special quasirandom structure of 32 atoms", "unstrained_a_by_Vegards_law_A": 5.552, "mean_strain_in_plane_percent": 1.77, "strain_along_growth_axis_percent": -1.02, "mean_tensile_stress_in_plane_GPa": 3.1, "mean_bond_lengths_A": {"Al–As": 2.461, "Al–P": 2.397}, "band_gap_eV": {"HSE06": 2.015, "HSE06 with spin–orbit coupling": 1.99}, "HSE06_valleys_above_conduction_edge_eV": {"X": [0.0, 0.0, 0.03], "Δ": [0.16, 0.16, 0.18], "L": [0.87, 0.87, 1.1, 1.11], "Γ": [1.15]}, "splitting_of_top_two_valence_bands_from_its_parents_under_this_strain_eV": 0.169, "small_cells_own_highest_level_above_the_valence_edge_eV": 0.005, "structure_before_relaxing": {"cell_A": [[7.99, 0.0, 0.0], [0.0, 11.3, 0.0], [0.0, 0.0, 7.77]], "symbols": ["Al", "As", "Al", "As", "Al", "P", "Al", "P", "Al", "As", "Al", "As", "Al", "P", "Al", "As", "Al", "P", "Al", "P", "Al", "P", "Al", "P", "Al", "As", "Al", "As", "Al", "P", "Al", "P"], "positions_A": [[0.0, 0.0, 0.971], [0.0, 1.412, 2.914], [1.998, 2.825, 2.914], [1.998, 4.238, 0.971], [0.0, 0.0, 4.856], [0.0, 1.412, 6.798], [1.998, 2.825, 6.798], [1.998, 4.238, 4.856], [0.0, 5.65, 0.971], [0.0, 7.062, 2.914], [1.998, 8.475, 2.914], [1.998, 9.888, 0.971], [0.0, 5.65, 4.856], [0.0, 7.062, 6.798], [1.998, 8.475, 6.798], [1.998, 9.888, 4.856], [3.995, 0.0, 0.971], [3.995, 1.412, 2.914], [5.993, 2.825, 2.914], [5.993, 4.238, 0.971], [3.995, 0.0, 4.856], [3.995, 1.412, 6.798], [5.993, 2.825, 6.798], [5.993, 4.238, 4.856], [3.995, 5.65, 0.971], [3.995, 7.062, 2.914], [5.993, 8.475, 2.914], [5.993, 9.888, 0.971], [3.995, 5.65, 4.856], [3.995, 7.062, 6.798], [5.993, 8.475, 6.798], [5.993, 9.888, 4.856]]}, "structure_after_relaxing": {"cell_A": [[7.99, 0.0, 0.0], [0.0, 11.3, 0.0], [0.0, 0.0, 7.772]], "symbols": ["Al", "As", "Al", "As", "Al", "P", "Al", "P", "Al", "As", "Al", "As", "Al", "P", "Al", "As", "Al", "P", "Al", "P", "Al", "P", "Al", "P", "Al", "As", "Al", "As", "Al", "P", "Al", "P"], "positions_A": [[-0.002, 0.036, 0.923], [-0.013, 1.448, 2.929], [2.04, 2.825, 2.963], [2.004, 4.238, 0.953], [-0.048, -0.009, 4.905], [-0.014, 1.448, 6.784], [1.999, 2.774, 6.755], [2.005, 4.235, 4.88], [-0.05, 5.627, 0.928], [-0.015, 7.049, 2.928], [1.997, 8.465, 2.916], [2.006, 9.91, 0.946], [-0.002, 5.583, 4.899], [-0.015, 7.046, 6.785], [2.003, 8.383, 6.797], [2.005, 9.912, 4.881], [3.998, 0.073, 0.964], [4.011, 1.446, 2.93], [5.952, 2.869, 2.917], [5.986, 4.234, 0.95], [4.043, 0.028, 4.867], [4.009, 1.447, 6.786], [5.99, 2.817, 6.797], [5.986, 4.235, 4.878], [4.044, 5.636, 0.922], [4.01, 7.049, 2.928], [5.992, 8.511, 2.963], [5.985, 9.909, 0.949], [3.998, 5.591, 4.906], [4.01, 7.048, 6.785], [5.986, 8.428, 6.755], [5.984, 9.909, 4.883]]}}, "second_layer": {"material": "Ge", "cell": "four atoms", "unstrained_a_by_Vegards_law_A": 5.65, "mean_strain_in_plane_percent": 0.0, "strain_along_growth_axis_percent": -0.0, "mean_tensile_stress_in_plane_GPa": -0.1, "mean_bond_lengths_A": {"Ge–Ge": 2.447}, "band_gap_eV": {"HSE06": 0.812, "HSE06 with spin–orbit coupling": 0.716}, "HSE06_valleys_above_conduction_edge_eV": {"L": [-0.0, -0.0, 0.0, 0.0], "Γ": [0.09], "Δ": [0.24, 0.24, 0.24], "X": [0.44, 0.44, 0.44]}, "r2SCAN_splitting_of_top_two_valence_bands_eV": 0.0, "structure_before_relaxing": {"cell_A": [[3.995, 0.0, 0.0], [0.0, 5.65, 0.0], [0.0, 0.0, 3.995]], "symbols": ["Ge", "Ge", "Ge", "Ge"], "positions_A": [[0.0, 0.0, 0.999], [0.0, 1.412, 2.996], [1.998, 2.825, 2.996], [1.998, 4.238, 0.999]]}, "structure_after_relaxing": {"cell_A": [[3.995, 0.0, 0.0], [0.0, 5.65, 0.0], [0.0, 0.0, 3.995]], "symbols": ["Ge", "Ge", "Ge", "Ge"], "positions_A": [[0.0, 0.0, 0.999], [0.0, 1.412, 2.996], [1.998, 2.825, 2.996], [1.998, 4.238, 0.999]]}}, "superlattice_before_relaxing": {"cell_A": [[7.99, 0.0, 0.0], [0.0, 11.3, 0.0], [0.0, 0.0, 31.524]], "symbols": ["Al", "As", "Al", "As", "Al", "P", "Al", "P", "Al", "As", "Al", "As", "Al", "P", "Al", "As", "Al", "P", "Al", "P", "Al", "P", "Al", "P", "Al", "As", "Al", "As", "Al", "P", "Al", "P", "Al", "As", "Al", "As", "Al", "P", "Al", "P", "Al", "As", "Al", "As", "Al", "P", "Al", "As", "Al", "P", "Al", "P", "Al", "P", "Al", "P", "Al", "As", "Al", "As", "Al", "P", "Al", "P", "Ge", "Ge", "Ge", "Ge", "Ge", "Ge", "Ge", "Ge", "Ge", "Ge", "Ge", "Ge", "Ge", "Ge", "Ge", "Ge", "Ge", "Ge", "Ge", "Ge", "Ge", "Ge", "Ge", "Ge", "Ge", "Ge", "Ge", "Ge", "Ge", "Ge", "Ge", "Ge", "Ge", "Ge", "Ge", "Ge", "Ge", "Ge", "Ge", "Ge", "Ge", "Ge", "Ge", "Ge", "Ge", "Ge", "Ge", "Ge", "Ge", "Ge", "Ge", "Ge", "Ge", "Ge", "Ge", "Ge", "Ge", "Ge", "Ge", "Ge", "Ge", "Ge", "Ge", "Ge"], "positions_A": [[7.989, 0.036, 0.923], [7.977, 1.448, 2.929], [2.04, 2.825, 2.963], [2.004, 4.238, 0.953], [7.942, 11.291, 4.905], [7.976, 1.448, 6.784], [1.999, 2.774, 6.755], [2.005, 4.235, 4.88], [7.941, 5.627, 0.928], [7.975, 7.049, 2.928], [1.997, 8.465, 2.916], [2.006, 9.91, 0.946], [7.988, 5.583, 4.899], [7.975, 7.046, 6.785], [2.003, 8.383, 6.797], [2.005, 9.912, 4.881], [3.998, 0.073, 0.964], [4.011, 1.446, 2.93], [5.952, 2.869, 2.917], [5.986, 4.234, 0.95], [4.043, 0.028, 4.867], [4.009, 1.447, 6.786], [5.99, 2.817, 6.797], [5.986, 4.235, 4.878], [4.044, 5.636, 0.922], [4.01, 7.049, 2.928], [5.992, 8.511, 2.963], [5.985, 9.909, 0.949], [3.998, 5.591, 4.906], [4.01, 7.048, 6.785], [5.986, 8.428, 6.755], [5.984, 9.909, 4.883], [7.989, 0.036, 8.695], [7.977, 1.448, 10.7], [2.04, 2.825, 10.735], [2.004, 4.238, 8.724], [7.942, 11.291, 12.676], [7.976, 1.448, 14.556], [1.999, 2.774, 14.527], [2.005, 4.235, 12.651], [7.941, 5.627, 8.7], [7.975, 7.049, 10.7], [1.997, 8.465, 10.688], [2.006, 9.91, 8.718], [7.988, 5.583, 12.671], [7.975, 7.046, 14.557], [2.003, 8.383, 14.569], [2.005, 9.912, 12.653], [3.998, 0.073, 8.735], [4.011, 1.446, 10.702], [5.952, 2.869, 10.689], [5.986, 4.234, 8.722], [4.043, 0.028, 12.639], [4.009, 1.447, 14.558], [5.99, 2.817, 14.568], [5.986, 4.235, 12.649], [4.044, 5.636, 8.693], [4.01, 7.049, 10.7], [5.992, 8.511, 10.735], [5.985, 9.909, 8.721], [3.998, 5.591, 12.678], [4.01, 7.048, 14.556], [5.986, 8.428, 14.526], [5.984, 9.909, 12.655], [7.99, 0.0, 16.542], [7.99, 1.412, 18.54], [1.998, 2.825, 18.54], [1.998, 4.238, 16.542], [7.99, 0.0, 20.538], [7.99, 1.412, 22.535], [1.998, 2.825, 22.535], [1.998, 4.238, 20.538], [7.99, 0.0, 24.533], [7.99, 1.412, 26.53], [1.998, 2.825, 26.53], [1.998, 4.238, 24.533], [7.99, 0.0, 28.528], [7.99, 1.412, 30.525], [1.998, 2.825, 30.525], [1.998, 4.238, 28.528], [7.99, 5.65, 16.542], [7.99, 7.062, 18.54], [1.998, 8.475, 18.54], [1.998, 9.888, 16.542], [7.99, 5.65, 20.538], [7.99, 7.062, 22.535], [1.998, 8.475, 22.535], [1.998, 9.888, 20.538], [7.99, 5.65, 24.533], [7.99, 7.062, 26.53], [1.998, 8.475, 26.53], [1.998, 9.888, 24.533], [7.99, 5.65, 28.528], [7.99, 7.062, 30.525], [1.998, 8.475, 30.525], [1.998, 9.888, 28.528], [3.995, 0.0, 16.542], [3.995, 1.412, 18.54], [5.993, 2.825, 18.54], [5.993, 4.238, 16.542], [3.995, 0.0, 20.538], [3.995, 1.412, 22.535], [5.993, 2.825, 22.535], [5.993, 4.238, 20.538], [3.995, 0.0, 24.533], [3.995, 1.412, 26.53], [5.993, 2.825, 26.53], [5.993, 4.238, 24.533], [3.995, 0.0, 28.528], [3.995, 1.412, 30.525], [5.993, 2.825, 30.525], [5.993, 4.238, 28.528], [3.995, 5.65, 16.542], [3.995, 7.062, 18.54], [5.993, 8.475, 18.54], [5.993, 9.888, 16.542], [3.995, 5.65, 20.538], [3.995, 7.062, 22.535], [5.993, 8.475, 22.535], [5.993, 9.888, 20.538], [3.995, 5.65, 24.533], [3.995, 7.062, 26.53], [5.993, 8.475, 26.53], [5.993, 9.888, 24.533], [3.995, 5.65, 28.528], [3.995, 7.062, 30.525], [5.993, 8.475, 30.525], [5.993, 9.888, 28.528]]}, "superlattice_after_relaxing": {"cell_A": [[7.99, 0.0, 0.0], [0.0, 11.3, 0.0], [0.0, 0.0, 31.524]], "symbols": ["Al", "As", "Al", "As", "Al", "P", "Al", "P", "Al", "As", "Al", "As", "Al", "P", "Al", "As", "Al", "P", "Al", "P", "Al", "P", "Al", "P", "Al", "As", "Al", "As", "Al", "P", "Al", "P", "Al", "As", "Al", "As", "Al", "P", "Al", "P", "Al", "As", "Al", "As", "Al", "P", "Al", "As", "Al", "P", "Al", "P", "Al", "P", "Al", "P", "Al", "As", "Al", "As", "Al", "P", "Al", "P", "Ge", "Ge", "Ge", "Ge", "Ge", "Ge", "Ge", "Ge", "Ge", "Ge", "Ge", "Ge", "Ge", "Ge", "Ge", "Ge", "Ge", "Ge", "Ge", "Ge", "Ge", "Ge", "Ge", "Ge", "Ge", "Ge", "Ge", "Ge", "Ge", "Ge", "Ge", "Ge", "Ge", "Ge", "Ge", "Ge", "Ge", "Ge", "Ge", "Ge", "Ge", "Ge", "Ge", "Ge", "Ge", "Ge", "Ge", "Ge", "Ge", "Ge", "Ge", "Ge", "Ge", "Ge", "Ge", "Ge", "Ge", "Ge", "Ge", "Ge", "Ge", "Ge", "Ge", "Ge"], "positions_A": [[7.99, -0.031, 0.978], [7.975, 1.365, 2.987], [2.041, 2.725, 2.994], [2.005, 4.182, 1.008], [7.942, 11.204, 4.945], [7.977, 1.364, 6.818], [1.999, 2.69, 6.774], [2.004, 4.152, 4.9], [7.936, 5.557, 0.972], [7.974, 6.956, 2.983], [1.998, 8.354, 2.935], [2.007, 9.85, 0.997], [7.988, 5.496, 4.942], [7.976, 6.965, 6.817], [2.003, 8.3, 6.809], [2.005, 9.825, 4.888], [3.996, 0.011, 1.033], [4.012, 1.363, 3.0], [5.951, 2.773, 2.945], [5.984, 4.166, 0.993], [4.043, -0.061, 4.913], [4.009, 1.364, 6.819], [5.991, 2.732, 6.811], [5.987, 4.152, 4.897], [4.048, 5.57, 0.96], [4.012, 6.955, 2.981], [5.992, 8.406, 2.994], [5.984, 9.854, 1.011], [3.998, 5.503, 4.948], [4.009, 6.968, 6.817], [5.987, 8.343, 6.773], [5.985, 9.824, 4.902], [7.989, -0.048, 8.723], [7.977, 1.367, 10.725], [2.041, 2.74, 10.737], [2.003, 4.158, 8.735], [7.944, 11.193, 12.689], [7.983, 1.361, 14.559], [1.998, 2.71, 14.539], [2.006, 4.146, 12.645], [7.941, 5.545, 8.726], [7.975, 6.966, 10.726], [1.998, 8.378, 10.692], [2.006, 9.827, 8.727], [7.989, 5.482, 12.686], [7.983, 6.982, 14.544], [2.0, 8.325, 14.576], [2.007, 9.828, 12.643], [3.998, -0.013, 8.758], [4.011, 1.366, 10.714], [5.952, 2.785, 10.68], [5.986, 4.155, 8.725], [4.041, -0.067, 12.638], [4.002, 1.364, 14.542], [5.992, 2.724, 14.538], [5.985, 4.146, 12.626], [4.043, 5.553, 8.721], [4.01, 6.966, 10.729], [5.993, 8.424, 10.739], [5.985, 9.827, 8.732], [3.997, 5.494, 12.699], [4.002, 6.984, 14.559], [5.99, 8.362, 14.533], [5.983, 9.824, 12.646], [7.99, 0.035, 16.535], [7.992, 1.513, 18.499], [1.997, 2.935, 18.52], [1.996, 4.257, 16.467], [7.99, 0.096, 20.502], [7.99, 1.508, 22.503], [1.997, 2.921, 22.523], [1.998, 4.33, 20.524], [7.99, 0.097, 24.503], [7.991, 1.506, 26.502], [1.997, 2.922, 26.524], [1.998, 4.332, 24.522], [7.988, 0.112, 28.505], [7.987, 1.454, 30.544], [1.998, 2.855, 30.46], [1.997, 4.349, 28.517], [7.988, 5.687, 16.54], [7.992, 7.17, 18.5], [1.998, 8.591, 18.534], [1.996, 9.901, 16.474], [7.99, 5.745, 20.499], [7.99, 7.155, 22.503], [1.998, 8.569, 22.528], [1.998, 9.982, 20.535], [7.99, 5.746, 24.505], [7.991, 7.162, 26.499], [1.998, 8.577, 26.523], [1.998, 9.985, 24.523], [7.99, 5.766, 28.5], [7.982, 7.083, 30.555], [2.0, 8.493, 30.468], [1.996, 9.992, 28.526], [3.996, 0.032, 16.521], [3.994, 1.512, 18.49], [5.993, 2.931, 18.522], [5.994, 4.259, 16.473], [3.995, 0.096, 20.499], [3.996, 1.508, 22.504], [5.993, 2.922, 22.528], [5.992, 4.329, 20.526], [3.995, 0.099, 24.507], [3.994, 1.506, 26.512], [5.993, 2.919, 26.537], [5.992, 4.331, 24.532], [3.998, 0.109, 28.519], [3.999, 1.455, 30.561], [5.992, 2.881, 30.504], [5.994, 4.35, 28.533], [3.997, 5.683, 16.547], [3.994, 7.169, 18.503], [5.992, 8.588, 18.522], [5.994, 9.904, 16.463], [3.995, 5.745, 20.501], [3.996, 7.155, 22.503], [5.992, 8.57, 22.522], [5.992, 9.982, 20.525], [3.995, 5.746, 24.504], [3.995, 7.161, 26.497], [5.992, 8.574, 26.52], [5.992, 9.984, 24.52], [3.996, 5.762, 28.494], [4.003, 7.084, 30.541], [5.99, 8.508, 30.465], [5.994, 9.995, 28.519]]}, "run_times": ["r²SCAN+rVV10 relaxation of a strained layer in VASP, 2 runs (4 to 32 atoms): 65 to 787 s each on 16 vCPUs (AMD EPYC, Intel Xeon).", "r²SCAN and HSE06 levels of a strained layer in VASP, 2 runs (4 to 32 atoms): 246 to 459 s each on 16 vCPUs (AMD EPYC, Intel Xeon).", "r²SCAN levels of a strained layer, without and with spin–orbit coupling, in VASP, 2 runs (4 to 32 atoms): 62 to 355 s each on 16 vCPUs (AMD EPYC, Intel Xeon).", "r²SCAN relaxation of the superlattice in VASP (128 atoms): 969 s on 60 vCPUs (Intel Xeon)."]}